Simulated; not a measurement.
{"formula": "Ba2Ge2Te5", "space_group": "Pna2_1", "property": "point defect", "of": {"defect": "As on Te's site", "site": ["Te", "4a", 0.0551, 0.6774, 0.9483]}, "method": {"name": "r²SCAN+rVV10 supercell at one k-point, searched from several starting structures in PBEsol, corrected for its size, and set against HSE06's band edges", "program": "VASP 6.6.1, with our DFT code for the band edges and the permittivity, and pydefect 0.10.1 for the correction", "known_error": "Twenty-four acceptors' levels were 0.26 eV from measured ones on average, and mostly too deep; formation energies were 0.5 eV off for Schottky and Frenkel pairs, nearly all in halides, and a like calculation of neutral oxygen vacancies was 0.8 eV off."}, "notes": ["Charges from +1 to −1 were calculated, in a supercell of 72 atoms whose images lie 13.6 Å apart. There, at one mean-value k-point, away from Γ, VASP relaxed ten defect structures with PBEsol, and then, with r²SCAN+rVV10, the best at each charge that the defect held. A relaxation stops, often at its first step in the second functional, once it is predicted to gain under 4 meV more in the first or 8 meV in the second, and that gain is counted. One that runs out of steps may have up to 50 meV left. The size correction (after Kumagai and Oba) uses a static permittivity of 13.5 to 14.6 by axis. Of three sites it is on the one that is lowest at a charge of −1, by 0.63 and 0.71 eV in PBEsol. Its other charges were started only there, and on another site its levels may differ. Of the five sites that Te has, only three were calculated.", "The remaining notes are on the crystal's structure and ground state.", "Without spin–orbit coupling, a narrow gap in r²SCAN+rVV10 of a compound of Sb, Te, Hg or Tl can be too wide as well as too narrow."], "caution": "Some of these results are doubtful; see the notes after them.", "structure": {"cell": {"a": 13.426, "b": 9.211, "c": 9.993}, "sites": [["Ba", "4a", 0.1658, 0.1044, 0], ["Ba", "4a", 0.181, 0.0613, 0.4829], ["Ge", "4a", 0.0223, 0.3213, 0.6901], ["Ge", "4a", 0.0634, 0.5246, 0.3563], ["Te", "4a", 0.0044, 0.9545, 0.2382], ["Te", "4a", 0.0551, 0.6774, 0.9483], ["Te", "4a", 0.0811, 0.7013, 0.5549], ["Te", "4a", 0.2116, 0.3766, 0.2624], ["Te", "4a", 0.2151, 0.3441, 0.7178]], "relaxed_in": "r²SCAN+rVV10", "starting_structure": "a calculated one from the Materials Project"}, "values": {"host_band_gap_eV": 1.35, "stable_charges": [0, -1], "transition_levels": [{"charges": "0/-1", "above_valence_band_eV": 0.41, "below_conduction_band_eV": 0.94}], "formation_energy_with_fermi_level_at_valence_band_top_eV": {"+1": 1.2, "0": 0.85, "-1": 1.26}, "formation_energy_with_fermi_level_in_mid_gap_eV": 0.59, "growth_for_these_energies": {"favours_the_defect": "most", "chemical_potentials_from_elements_at_0_K_eV": {"As": -0.07, "Te": -0.23}, "in_equilibrium_with": ["solid GeAs₂ from the Materials Project", "solid GeAs from the Materials Project", "solid BaTe from the Materials Project"]}, "unpaired_electrons": {"0": 1, "-1": 0}, "capture_of_a_carrier": {"charge_before": 0, "captures": "electron", "zero_phonon_line_eV": 0.93, "relaxation_energy_eV": 0.12, "mean_phonon_energy_meV": null, "huang_rhys_factor": null, "classical_barrier_to_nonradiative_capture_eV": null, "emission_peak_if_radiative_eV": 0.81, "emission_width_at_300_K_eV": 0.19}}, "ground_state": {"method": "r²SCAN+rVV10", "program": "our DFT code", "energy_above_hull_meV_per_atom": 0, "magnetic_order": "none"}, "notes_on_the_results": {"notes": ["Aligned by the mean electrostatic potential, HSE06's valence-band top lies 0.24 eV below r²SCAN+rVV10's, and its conduction-band bottom 0.14 eV above r²SCAN+rVV10's, whose gap is 0.96 eV with the supercell's settings. These values leave out spin–orbit coupling, which narrows the ground state's gap by 0.04 eV. Unless it is said below, a deep level stays put while those edges move, so its depth changes by that edge's shift.", "No positive state was found to be stable in the gap (though the crossing (+1/0) lies only 0.35 eV inside the valence band).", "At a charge of −1, it has 2 Ge at 2.40 Å, where Te had 2 Ge at 2.62 Å. At a charge of 0, with one unpaired electron and 41% of the atoms' spin on one As and one Te, it has 2 Ge at 2.41 Å, where Te had 2 Ge at 2.62 Å.", "At a charge of 0 the defect can capture an electron from the conduction-band bottom, which frees 0.93 eV. The atoms then move, by 2.6 amu^½ Å in mass-weighted distance, and give 0.12 eV to phonons, so the emission peaks at 0.81 eV. Of that relaxation, 0.05 eV is the correction for the cell's size, mostly for the ions' polarisation beyond it. The motion and its forces are only those within the cell. They relax too little within the cell for the phonons' energy to be told from noise, but by a classical estimate the band is 0.19 eV wide at half its height at 300 K. As it came, that energy is 14 meV, for a Huang–Rhys factor of 8.9, which is only for information. The two states' parabolas cross 1.3 eV up, which is the classical barrier to capture without light. Any error in HSE06's gap passes into these energies. With so little relaxation the barrier can't be told from noise either. In our tests in GaN, this method's emission peaks were 0.15 to 0.9 eV too low.", "With the Fermi level less than 0.08 eV below the conduction-band bottom its energy is below zero, so it would form until it had pushed the Fermi level back.", "At a charge of +1, where it isn't stable, the last carriers may be the band's own, which only so small a cell holds near the defect. Only the nearest neighbours are listed, so longer bonds may be left out."]}, "run_times": {"this_property": ["Our DFT code, r²SCAN single point (36 atoms, 8 k-points): 46 s on 4 vCPUs (AMD EPYC).", "Our DFT code, r²SCAN single point (36 atoms, 36 k-points): 34 s on 16 vCPUs (AMD EPYC).", "Our DFT code, r²SCAN single point with band energies, 4 runs (36 atoms, 8 k-points): from 39 s (bands at 14 k-points) to 1.8 min (bands at 53 k-points) on 16 vCPUs (AMD EPYC), summing to 4.3 min.", "Our DFT code, HSE06 single point with band energies (36 atoms, 4 k-points, bands at 3 k-points): 6.3 min on 32 vCPUs (Intel Xeon).", "Our DFT code, r²SCAN single point with band energies (36 atoms, 24 k-points, bands at 4 k-points): 44 s on 16 vCPUs (Intel Xeon).", "Our DFT code, r²SCAN DFPT Γ-point phonons, permittivity and Born charges with their ground state (36 atoms, 24 k-points, further k-points of its own for the field's response): 23 min on 16 vCPUs (Intel Xeon).", "pydefect, finite-size charge corrections, 12 runs: 2 to 3 s each on 4 vCPUs (AMD EPYC), summing to 32 s.", "Its runs, timed or not, include those on the perfect crystal, and any on an element, but not those behind its hull of competing phases."]}}